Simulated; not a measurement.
{"formula": "LaCoNi", "space_group": "P-6m2", "property": "electric field gradients and quadrupole couplings", "method": {"name": "r²SCAN", "program": "our DFT code", "known_error": "In our tests on 74 crystals, none a known magnet or with a U, 83 quadrupole couplings lay typically 10% from the measured ones, but small ones can be far off, and in four salts with nearly degenerate d orbitals Fe's Mössbauer splittings were mostly 1.6 to 3 times too large."}, "notes": ["The gradients are for atoms at rest. Vzz is the tensor's principal value of largest size. A coupling is the size of eQVzz/h, for the isotope's tabulated quadrupole moment Q (Stone, IAEA, INDC(NDS)-0833, 2021).", "The gradient at Ni is less sure than the known error says. In our repeats of gradients over 0.3 × 10²¹ V/m² that passed our other checks, our DFT code's and VASP's sizes differed by over a quarter at 17 of 48 sites of Ni and 12 of 44 of Ir, against 4% of all others.", "The gradients are those of the magnetic state, whose order, uneven filling of the orbitals or slight distortion can give a site a gradient or an asymmetry that the structure's symmetry forbids. Where it makes a site's atoms differ, the largest is given. An NQR line leaves out the hyperfine field of that order, which would split it.", "The remaining notes are on the crystal's structure and ground state.", "r²SCAN puts the magnetic metals Cr, Fe and Co too low in energy beside many of their compounds, so one that has been made can seem unstable, most of all where that element is among its competing phases.", "r²SCAN can give a metal moments that are too large, or that the real one lacks, and can choose the wrong order."], "caution": "Some of these results are doubtful; see the notes after them.", "structure": {"cell": {"a": 4.057, "c": 4.082}, "sites": [["La", "1a", 0, 0, 0], ["Co", "1d", "1/3", "2/3", 0.5], ["Ni", "1f", "2/3", "1/3", 0.5]], "relaxed_in": "r²SCAN", "starting_structure": "a calculated one from the Alexandria database"}, "values": {"sites": {"La": {"Vzz_1e21_V_per_m2": -7.51, "asymmetry": 0.22, "isotope": "139La", "quadrupole_coupling_size_MHz": 37.4, "highest_NQR_line_MHz": 7.97}, "Co": {"Vzz_1e21_V_per_m2": 1.03, "asymmetry": 0.68, "Vzz_axis": "at right angles to c", "isotope": "59Co", "quadrupole_coupling_size_MHz": 10.5, "highest_NQR_line_MHz": 2.13}, "Ni": {"Vzz_1e21_V_per_m2": -2.58, "asymmetry": 0.13, "isotope": "61Ni", "quadrupole_coupling_size_MHz": 10.1, "highest_NQR_line_MHz": 5.07}}}, "ground_state": {"method": "r²SCAN", "program": "our DFT code", "energy_above_hull_meV_per_atom": 128, "magnetic_order": "antiferromagnetic"}, "notes_on_the_results": {"notes": ["By Löwdin's projections, Co's d orbitals hold 7.83 electrons, and dxy + dx²−y² − (dxz + dyz)/2 − dz² is +0.11, with z along the axis of Vzz. These counts move charge from anions to cations, so they compare only between sites with like neighbours, and to about 0.03 electron. A positive imbalance makes Vzz more positive, but uneven p orbitals, which aren't counted, often outweigh it.", "At La and Ni, a coarser mesh of k-points may change the gradient by up to a quarter, or by 0.04 × 10²¹ V/m² where it is small.", "The remaining notes are on the crystal's structure and ground state.", "Another structure of this formula, one from Alexandria in space group Imma, lies 50 meV per atom below the crystal.", "In its magnetic order, a distortion strains the crystal by up to 1.0% and shifts atoms by up to 0.03 Å, which is averaged out in the structure that is given."]}, "run_times": {"this_property": ["Our DFT code, r²SCAN single point with electric field gradients, 2 runs (6 atoms, spin-polarised): 73 s (1,536 k-points) and 2.5 min (3,360 k-points) on 16 vCPUs (Intel Xeon).", "Our DFT code, r²SCAN single point (6 atoms, 2,400 k-points, spin-polarised): 87 s on 16 vCPUs (Intel Xeon).", "Together these used 83 vCPU-minutes."]}}